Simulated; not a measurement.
{"formula": "BiFeTaO6", "space_group": "P4_2nm", "property": "magnetic moments under pressure", "method": {"name": "r²SCAN+U (U = 2.5 eV on Fe), from cells of slightly less and more volume with the shape and atoms relaxed, at 0 K", "program": "dft", "known_error": "In our tests of r²SCAN on three strongly magnetic metals, the net moment's fall with pressure was within 12% of the measured one in two of them, but three times too small in YFe₂, and in 29 crystals whose d ln m/d ln V was 1 or more, another meta-GGA found no magnetic order in half, and typically differed by a factor of two in the rest."}, "notes": ["The values leave out spin–orbit coupling.", "The remaining notes are on the crystal's structure and ground state.", "r²SCAN+U can choose the wrong magnetic order, or give one to a crystal that really has none."], "caution": "Some of these results are doubtful; see the notes after them.", "structure": {"cell": {"a": 4.801, "c": 9.684}, "sites": [["Bi", "2a", 0, 0, 0], ["Fe", "2a", 0, 0, 0.3277], ["Ta", "2a", 0, 0, 0.6677], ["O", "4c", 0.1769, 0.1769, 0.4976], ["O", "4c", 0.203, 0.203, 0.8097], ["O", "4c", 0.2055, 0.2055, 0.1755]], "relaxed_in": "r²SCAN+U (U = 2.5 eV on Fe)", "starting_structure": "a calculated one from the Alexandria database"}, "values": {"log_moment_slope_with_log_volume": 0.1, "hydrostatic_bulk_modulus_GPa": 179}, "ground_state": {"method": "r²SCAN+U", "program": "dft", "energy_above_hull_meV_per_atom": 107, "magnetic_order": "antiferromagnetic"}, "notes_on_the_results": {"notes": ["With 2% less and more volume (steps of 0.02 in ln V), and the shape and atoms relaxed, in the same magnetic order, the pressure changes by +3.76 and −3.40 GPa, which is a bulk modulus of 179 GPa. Each 1% of volume changes a by 0.38% and c by 0.23%.", "The integral of the spin density's size, which is 0.55 μB per atom, changes by −0.22% when squeezed and by +0.19% when stretched, so d ln m/d ln V is 0.10.", "A small strain leads to a lower energy, so the structure may be unstable, and these results are for it with its symmetry kept.", "The remaining notes are on the crystal's structure and ground state.", "The crystal comes out as a metal with its U, which suits insulators: a U favours moments, and an order of charges or orbitals that would open a gap can be missed."]}, "run_times": {"this_property": ["r²SCAN+U relaxation in a fixed cell, 7 runs (36 atoms, 192 k-points, spin-polarised): from 1.9 min (2 steps) to 4.5 min (5 steps) on 16 vCPUs (AMD EPYC), summing to 23 min."]}}